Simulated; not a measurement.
{"material": "amorphous Al₃O₃N", "defect": "Cl in place of N", "method": "These results are calculated by density functional theory, in the hybrid HSE06 unless a key names another functional. The film is modelled by 6 periodic cells, with no surface, which were chosen from 12 for a low energy and a wide gap. First the learned potential PET-MAD-S 1.6 quenched them from the melt at about 60 K/ps, with springs to keep hot anions from pairing. r²SCAN then aged each by keeping whichever of over 100 local disturbances lowered it, and r²SCAN+rVV10 relaxed it to zero stress. Plain r²SCAN then relaxed its atoms once more. Each site is a random N atom of a cell. The film only relaxes about the defect, and isn't melted or annealed with it, so an impurity that was there during growth may be bonded otherwise. Our plane-wave PAW DFT code relaxed each charge at fixed volume and spin, first in r²SCAN (500 eV) from distorted starts and from the neighbouring charges' structures, and then in HSE06 (450 eV) from the best of those, at the k-point (¼, ¼, ¼), with Γ too for the band edges. Spin–orbit coupling and zero-point motion are left out. Charged cells have Kumagai and Oba's correction, and vertical levels that of Gake et al., both in our own code, with the film's dielectric constants from perturbation theory in r²SCAN, at Γ in one to three of its cells. A carrier that is trapped away from the defect gets a point charge of its own, even in a neutral cell. Where such a neutral has one pair and no spin, the defect's point charge is shifted by the dipole of the ions' moves. With a distant carrier the correction is rough, and can be off by more than the error stated below.", "known_error": "In our tests, mostly on vacancies, H and main-group guests in oxides and nitrides, a site's thermodynamic level in HSE06 moved by 0.05 eV in VASP at the same structures (root mean square), by 0.2 in a cell four times as large, and by 0.2 with 60% more starts, which moved a mean of six sites by 0.1. Most hardly moved, and a few by 1 eV or more. Those starts moved HSE06's vertical levels by 0.4 eV, and formation energies in both HSE06 and r²SCAN by 0.2, apart from two sites in Si₃N₄. Where we compared them, HSE06's gaps of such cells lay from about 1.5 eV under measured ones (SiO₂ and AlN) to about 1 over (Nb₂O₅), so whether a level near an edge is in a real film's gap isn't settled.", "check_against_measurements": "We found no measured level of an identified defect in an amorphous nitride. In HSE06, eleven vertical levels in amorphous oxides were 0.9 eV from measured absorption, photoemission and detrapping energies (root mean square), which misses our bar of 0.6, though an absorption also has the attraction that these leave out. The error in a change was 1.2 eV, against 2.1 for predicting none. HSE06's thermodynamic levels in two silicate glasses failed against redox potentials in melts: under 80% of pairs were in order, and changes were worse than predicting none. A melt compensates each charge and these cells don't, and the errors follow the defect's charge, by about 1 eV for each unit.", "definitions": "A level is the Fermi level at which two relaxed charges are equal in energy, whatever barrier lies between them. A vertical level keeps the atoms of its first charge, and has no attraction between electron and hole. Each method's edges are its own highest filled and lowest empty levels of the same cell with nothing added. They can be tail states, and they and the film's own traps can lie on the miscoordinated atoms that a fast quench leaves. U is the level at which a charge gains an electron less that at which it loses one. It is given only at sites where every carrier is on or beside the defect, so its mean needn't be the difference of the mean levels. A carrier counts as spread if under about half of it lies in a sphere of 15 atoms' volume. So small a cell can't hold a shallow, hydrogen-like state. A state with no unpaired electron is spin-restricted. Each method has its own state of each charge, which is the lowest that it found before any correction, except that one with a spread carrier has to be 0.7 eV lower to count, and one with a carrier trapped elsewhere 0.5 eV. Charges that weren't tried can be lower, as the film itself can trap further carriers. A bond is any contact within 0.45 Å of the covalent radii's sum that no third atom bridges at over 80°. But two cations, or two anions, that have two N or O neighbours in common count as bonded only if they share a filled orbital near the gap. Formation energies have the Fermi level at the method's own valence edge, and exchange atoms with Cl₂ molecules and N₂ molecules. They leave out what the glass itself gained, where undoing the defect shows a gain.", "charges_tried": ["+2", "+1", "0", "−1"], "sites": 6, "levels": [{"charges": "+2/+1", "above_valence_edge_in_hse06_ev": {"mean": 3.64, "standard_deviation": 0.27, "sites": 6}, "below_conduction_edge_in_hse06_ev": {"mean": 0.93, "standard_deviation": 0.38, "sites": 6}, "above_valence_edge_by_site_in_hse06_ev": [3.85, 4.06, 3.48, 3.33, 3.57, 3.57], "above_valence_edge_in_r2scan_ev": {"mean": 2.86, "standard_deviation": 0.32, "sites": 6}, "notes_on_hse06": ["At all 6 sites a carrier lies mainly on the film's atoms beyond the defect's first neighbours at charge +1, in a trap that the film has anyway or that the defect made."]}, {"charges": "+1/0", "above_valence_edge_in_hse06_ev": {"mean": 3.32, "standard_deviation": 0.53, "sites": 6}, "below_conduction_edge_in_hse06_ev": {"mean": 1.25, "standard_deviation": 0.67, "sites": 6}, "above_valence_edge_by_site_in_hse06_ev": [4.24, 2.77, 2.87, 3.23, 3.52, 3.27], "above_valence_edge_in_r2scan_ev": {"mean": 2.67, "standard_deviation": 0.53, "sites": 6}, "notes_on_hse06": ["At 5 of the 6 sites a carrier lies mainly on the film's atoms beyond the defect's first neighbours at charge +1 and 0, in a trap that the film has anyway or that the defect made.", "At 1 of the 6 sites a carrier lies mainly on the film's atoms beyond the defect's first neighbours at charge +1, in a trap that the film has anyway or that the defect made."]}, {"charges": "0/−1", "above_valence_edge_in_hse06_ev": null, "below_conduction_edge_in_hse06_ev": null, "above_valence_edge_by_site_in_hse06_ev": [4.79, 4.21, 4.69, null, null, 3.78], "above_valence_edge_in_r2scan_ev": null, "notes_on_hse06": ["At 3 of the 6 sites a carrier lies mainly on the film's atoms beyond the defect's first neighbours at charge 0 and −1, in a trap that the film has anyway or that the defect made.", "At 2 of the 6 sites there is no value, as our model of point charges can't reliably place the carriers of charge −1.", "At 1 of the 6 sites it lies above the conduction edge, so charge −1 is at best metastable.", "At 1 of the 6 sites a carrier lies mainly on the film's atoms beyond the defect's first neighbours at charge −1, in a trap that the film has anyway or that the defect made."]}, {"charges": "+2/0", "above_valence_edge_in_hse06_ev": {"mean": 3.48, "standard_deviation": 0.31, "sites": 6}, "below_conduction_edge_in_hse06_ev": {"mean": 1.09, "standard_deviation": 0.46, "sites": 6}, "above_valence_edge_by_site_in_hse06_ev": [4.05, 3.42, 3.17, 3.28, 3.55, 3.42], "above_valence_edge_where_all_carriers_are_on_or_beside_the_defect_in_hse06_ev": {"mean": 3.42, "sites": 1}, "above_valence_edge_in_r2scan_ev": {"mean": 2.76, "standard_deviation": 0.35, "sites": 6}, "notes_on_hse06": ["At 5 of the 6 sites a carrier lies mainly on the film's atoms beyond the defect's first neighbours at charge 0, in a trap that the film has anyway or that the defect made."]}], "vertical_levels": [{"from_charge": "0", "to_charge": "−1", "above_valence_edge_in_hse06_ev": {"mean": 5.49, "sites": 1}, "below_conduction_edge_in_hse06_ev": {"mean": -0.72, "sites": 1}, "above_valence_edge_by_site_in_hse06_ev": [null, 5.49, null, null, null, null], "notes_on_hse06": ["At 5 of the 6 sites there is no value, as a carrier lay away from the defect, the orbital nearest the gap wasn't the defect's, the changed state wasn't found on it, a calculation failed, or a relaxed state is in doubt. Any mean leaves such sites out.", "At 1 of the 6 sites it lies within the conduction band."]}], "states_in_hse06": [{"charge": "+2", "sites_where_it_is_the_lowest_of_the_charges_tried_somewhere_in_the_gap": 4, "sites_where_the_lowest_charge_is_unknown_as_one_has_no_energy": 2, "sites_by_unpaired_electrons": {"0": 6}, "bonds_of_the_added_Cl": {"Al": {"mean_number": 2.3, "mean_length_angstrom": 2.29}}, "formation_energy_in_hse06_ev": {"mean": -3.58, "standard_deviation": 1.03, "sites": 6}, "formation_energy_in_r2scan_ev": {"mean": -2.17, "standard_deviation": 1.03, "sites": 6}}, {"charge": "+1", "sites_by_where_its_carriers_lie": {"some trapped elsewhere in the film": 6}, "sites_where_it_is_the_lowest_of_the_charges_tried_somewhere_in_the_gap": 1, "sites_where_the_lowest_charge_is_unknown_as_one_has_no_energy": 2, "sites_by_unpaired_electrons": {"1": 6}, "sites_by_element_with_most_spin": {"Al": 6}, "spin_on_the_added_Cl_where_the_state_has_unpaired_electrons": {"mean": 0.02, "standard_deviation": 0.04, "sites": 6}, "bonds_of_the_added_Cl": {"Al": {"mean_number": 2.5, "mean_length_angstrom": 2.34}}, "formation_energy_in_hse06_ev": {"mean": 0.06, "standard_deviation": 0.89, "sites": 6}, "formation_energy_in_r2scan_ev": {"mean": 0.69, "standard_deviation": 0.91, "sites": 6}}, {"charge": "0", "sites_by_where_its_carriers_lie": {"some trapped elsewhere in the film": 5, "on or beside the defect": 1}, "sites_where_it_is_the_lowest_of_the_charges_tried_somewhere_in_the_gap": 4, "sites_where_the_lowest_charge_is_unknown_as_one_has_no_energy": 2, "sites_by_unpaired_electrons": {"0": 6}, "the_guests_spin_and_bonds_are_of": "the 1 of these sites with no carrier elsewhere", "bonds_of_the_added_Cl": {"Al": {"mean_number": 3.0, "mean_length_angstrom": 2.53}}, "formation_energy_in_hse06_ev": {"mean": 3.38, "standard_deviation": 0.63, "sites": 6}, "formation_energy_in_r2scan_ev": {"mean": 3.36, "standard_deviation": 0.64, "sites": 6}}, {"charge": "−1", "sites_by_where_its_carriers_lie": {"some trapped elsewhere in the film": 6}, "sites_where_it_is_the_lowest_of_the_charges_tried_somewhere_in_the_gap": 3, "sites_where_the_lowest_charge_is_unknown_as_one_has_no_energy": 2, "sites_by_unpaired_electrons": {"1": 6}, "sites_by_element_with_most_spin": {"Al": 6}, "spin_on_the_added_Cl_where_the_state_has_unpaired_electrons": {"mean": 0.02, "standard_deviation": 0.03, "sites": 6}, "bonds_of_the_added_Cl": {"Al": {"mean_number": 2.5, "mean_length_angstrom": 2.37}}, "formation_energy_in_hse06_ev": null, "formation_energy_in_r2scan_ev": null}], "film": {"cells": 6, "atoms_in_a_cell": {"Al": 48, "N": 16, "O": 48}, "atoms_of_all_its_cells_by_number_of_bonds_in_r2scan": {"Al": {"4": 186, "5": 93, "6": 9}, "N": {"3": 4, "4": 92}, "O": {"2": 8, "3": 255, "4": 25}}, "density_in_r2scan_rvv10_g_per_cm3": 3.16, "static_dielectric_constant_in_r2scan": 9.03, "electronic_dielectric_constant_in_r2scan": 3.19, "gap_in_hse06_ev": 4.57, "gap_in_r2scan_ev": 3.68, "cells_found_to_trap_one_hole_stably_with_nothing_added_in_hse06": "6 of 6", "level_of_that_hole_above_valence_edge_in_hse06_ev": {"mean": 0.97, "standard_deviation": 0.38, "sites": 6}, "cells_found_to_trap_one_electron_stably_with_nothing_added_in_hse06": "0 of 6"}, "run_times": ["a batch of r²SCAN relaxations in our DFT code, 184 runs (112 atoms): 11 to 973 s each on 16 vCPUs (AMD EPYC).", "a batch of r²SCAN single points in our DFT code, 6 runs (112 atoms): 9 to 14 s each on 16 vCPUs (AMD EPYC).", "a batch of HSE06 relaxations in our DFT code, 41 runs (2 to 112 atoms): 10 to 797 s each on 16 vCPUs (AMD EPYC).", "a batch of HSE06 single points in our DFT code, 7 runs (112 atoms): 21 to 320 s each on 16 vCPUs (AMD EPYC)."]}